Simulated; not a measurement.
{"formula": "NaI", "space_group": "Fm-3m", "property": "orbital make-up of the electronic states", "method": {"name": "r²SCAN+rVV10, with Löwdin's projections of the states", "program": "our DFT code", "known_error": "In our tests on 61 crystals, our DFT code and VASP agreed within 0.05 eV on a centre and 1 point on a share nine times in ten, but another choice of orbitals often changes a share by 10 to 60% of itself, and typically moves a centre by 0.1 eV, or by 0.3 for an early metal's d and 0.7 for a metal's p."}, "notes": ["Our DFT code projects the states on free atoms' orbitals, made orthogonal by Löwdin's method, and our own script averages over energy, so counts and shares are approximate.", "A shell's centre is the mean energy of the middle 80% of its filled states, over all its element's atoms, and its marks are the means around their 10% and 90% points. Its count includes its share of the bonds, so a formally empty shell has one too.", "Energies are from the valence-band top, and states are counted down to −17 eV. A shell may have gaps between its marks, so its centre is a mean and needn't be a level. Weight in a distant band can pull a mark far out, and the centre too.", "The shares of the highest filled and the lowest empty state are means over any states that are degenerate with them. Those within 0.3 eV can differ, since a flatter band nearby can outweigh that state.", "These states are calculated without spin–orbit coupling, which would split I 5p.", "The remaining notes are on the crystal's structure and ground state.", "The gap of a halide in r²SCAN+rVV10 is typically 25 to 35% too narrow, by our tests.", "With spin–orbit coupling a gap in r²SCAN+rVV10 is usually too narrow, so it needn't be nearer the real one than the gap without."], "caution": "Some of these results are doubtful; see the notes after them.", "values": {"filled_shells": {"I 5p": {"electrons_per_atom": 5.7, "centre_eV": -0.97, "lower_mark_eV": -1.9, "upper_mark_eV": -0.3}}, "shares_within_0.3_eV_of_the_valence_band_top_percent": {"I 5p": 99, "the rest": 1}, "shares_within_0.3_eV_of_the_conduction_band_bottom_percent": {"I 5p": 3, "the rest": 97}, "shares_of_the_highest_filled_state_percent": {"I 5p": 100}, "shares_of_the_lowest_empty_state_percent": {"the rest": 100}}, "structure": {"cell": {"a": 6.396}, "sites": [["Na", "4a", 0, 0, 0], ["I", "4b", 0.5, 0.5, 0.5]], "relaxed_in": "r²SCAN+rVV10", "starting_structure": "a measured one from the Crystallography Open Database"}, "ground_state": {"method": "r²SCAN+rVV10", "program": "our DFT code", "energy_above_hull_meV_per_atom": 0, "magnetic_order": "none"}, "notes_on_the_results": {"notes": ["The rest of the states lies in shells that aren't named, such as most elements' outer s, or in no orbital, as between the atoms. At the conduction-band bottom it is so large that the named shells are a poor description. Most metals' empty p shells aren't projected on, so their neighbours' counts and shares take in part of that weight."]}, "run_times": {"this_property": ["Our DFT code, r²SCAN+rVV10 single point with density of states (2 atoms, 7×7×7 k-mesh, 15×15×15 k-mesh for the density of states): 6 s on 4 vCPUs (AMD EPYC)."]}}